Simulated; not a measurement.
{"formula": "SrAgZn", "space_group": "Imm2", "property": "surface energy and work function", "of": {"face": "(1 1 0)", "terminations": ["half a plane of Sr, with Ag at 0.80 Å beneath it as cut", "half a plane of Sr, with Ag at 0.80 Å beneath it as cut"]}, "method": {"name": "r²SCAN on a slab", "program": "dft", "known_error": "In our r²SCAN tests, work functions were 0.2 eV too low on average and up to 0.7 (37 faces of 16 crystals), and five elements' mean surface energies within 21% of measurement; compounds' are untested."}, "notes": ["The surface stress is rough: in our test on one face of a metal, it went from 0.8 to 1.9 N/m with the mesh and the thickness.", "The cut leaves half of one plane on each side, and a face that ends in a whole plane can have very different values.", "The cut breaks 13.6 Sr–Ag (3.27 to 3.46 Å), 13.6 Sr–Zn (3.24 to 3.56 Å), 5.5 Ag–Zn (2.71 Å), 5.5 Sr–Sr (4.01 to 4.02 Å) and 2.7 Ag–Ag (3.14 Å) bonds per nm², for the two new faces together.", "The slab's two sides end in the same planes, but their atoms may lie differently, so its energy and stress are their means, and any pair of numbers has one for each.", "The slab is bare and stoichiometric. A learned potential (PET-OMat) chose its cut and starting positions, from which r²SCAN relaxed it, with its middle held. A reconstruction may have been missed, and no other thickness was tried."], "values": {"mean_surface_energy_J_per_m2": 0.77, "work_function_eV": [2.74, 2.76], "mean_tensile_surface_stress_averaged_over_directions_N_per_m": 0.4, "outer_atoms_move_out_from_slab_middle_A": [{"Sr": -0.05}, {"Sr": -0.06}]}, "structure": {"cell": {"a": 4.69, "b": 7.884, "c": 7.992}, "sites": [["Sr", "2a", 0, 0, 0], ["Sr", "2b", 0, 0.5, 0.0918], ["Ag", "4d", 0, 0.1989, 0.3838], ["Zn", "4d", 0, 0.3164, 0.7134]], "relaxed_in": "r²SCAN", "starting_structure": "a calculated one from the Open Quantum Materials Database", "slab": {"atoms": 48, "thickness_A": 16.1, "surface_cell": {"a": 6.08, "b": 12.17, "gamma": 97.9}}}, "ground_state": {"method": "r²SCAN", "program": "dft", "energy_above_hull_meV_per_atom": 11, "magnetic_order": "none"}, "notes_on_the_results": {"notes": ["Another cut of this face gives 0.76 J/m², as the mean of its two sides.", "Another cut of this face gives 0.78 J/m²."]}, "run_times": {"this_property": ["The learned potential PET-OMat, first guess at the structure, which DFT may not use (6 atoms): 12 s on 4 vCPUs (AMD EPYC).", "The learned potential PET-OMat, screening and relaxations of candidate slabs, 3 runs (at most 112 atoms): from 36 s (1 face) to 2.3 min (12 faces) on 16 vCPUs, summing to 3.8 min.", "r²SCAN relaxation in a fixed cell, 6 runs (cell with vacuum): from 34 s (18 atoms, 64 k-points, 4 steps) to 3.8 min (48 atoms, 20 k-points, 6 steps) on 16 vCPUs (Intel Xeon), summing to 12 min.", "r²SCAN single point, 12 runs: from 23 s (6 atoms, 1,377 k-points) to 3.5 min (48 atoms, 45 k-points, cell with vacuum) on 16 vCPUs, summing to 17 min.", "Together these used 8.9 vCPU-hours.", "These runs were for 6 cuts of its faces together."]}}